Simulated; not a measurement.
{"formula": "Y3Au4Sn2Si2", "space_group": "Immm", "property": "relaxed structure and formation energy", "method": {"name": "r²SCAN", "program": "our DFT code", "known_error": "On alloys and other crystals with few anions or none in our tests, it missed measured formation enthalpies by 0.05 eV per atom and volumes by 1.5% on average. Its competing phases and elements may have used any of our builds. Put on one zero, their energies agreed within 0.13 meV per atom in nine of ten, but about one magnetic run in fifty ended in another state."}, "notes": ["A learned potential took the relaxation's first steps, and DFT finished it. No distortion of lower symmetry was looked for, except any that an order of spins or orbitals brings, so the crystal may be unstable against one.", "The values with spin–orbit coupling rest on a further run, with no atom moved. All the others leave it out. In our tests on six compounds, our DFT code and VASP differed by 0.01 eV per atom on average in the coupling's effect on the formation energy.", "The hull is built from a list of measured and predicted phases of these elements, in the same method. Most of those were relaxed by a learned potential and then loosely by DFT, which in a few left the potential's cell as it was.", "In our tests the cohesive energies of 22 transition metals missed by 0.4 eV per atom on average, and a compound carries its elements' errors in proportion.", "The states at the Fermi level are averaged over about 0.1 eV.", "A label such as Y1 counts that element's sites, in the structure's order.", "The formation energy is relative to hcp Y (ferromagnetic in r²SCAN, unlike the real metal; the moments lower that metal by about 40 meV per Y atom), fcc Au, grey Sn and diamond Si.", "Our list of phases has no other structure of this formula, so none was compared.", "r²SCAN puts grey tin, the reference for Sn, about 0.1 eV per atom too far below white tin, the metal (against the real difference in Mehl et al., arXiv:2010.07168). So a metal's formation energy can be about 0.1 eV too high for each Sn atom, as our fit to measured intermetallics also finds, with a wide scatter. That changes its energy above the hull only where elemental Sn is a competing phase."], "values": {"formation_energy_eV_per_atom": -0.764, "energy_above_hull_meV_per_atom": 39, "cohesive_energy_eV_per_atom": 4.57, "band_gap_eV": 0.0, "states_at_fermi_level_per_eV_per_atom": 0.26, "unenhanced_sommerfeld_coefficient_mJ_per_K2_per_mol_of_atoms": 0.62, "density_g_per_cm3": 9.63, "volume_Å3_per_atom": 21.13, "magnetic_order": "none", "formation_energy_with_spin_orbit_eV_per_atom": -0.782, "band_gap_with_spin_orbit_eV": 0.0, "states_at_fermi_level_with_spin_orbit_per_eV_per_atom": 0.27, "dimensions_of_bonding": 3, "is_polar": false, "nearest_neighbours_Å": {"Si–Si": 2.4, "Au–Si": 2.42, "Au–Sn": 2.82, "Y–Au": 3.09, "Y–Si": 3.09}, "neighbours": {"Y1": "4 Si at 3.20 Å, 2 Sn at 3.30 Å and 8 Au at 3.45 Å", "Y2": "6 Au (4 at 3.09 and 2 at 3.71 Å), 4 Si at 3.09 Å, 2 Sn at 3.24 Å and 1 Y at 3.61 Å [2 more Sn at 3.82 Å]", "Au": "1 Si at 2.42 Å, 1 Au at 2.81 Å, 3 Sn (2 at 2.82 and 1 at 2.87 Å) and 5 Y (2 at 3.09, 2 at 3.45 and 1 at 3.71 Å)", "Sn": "6 Au (4 at 2.82 and 2 at 2.87 Å) and 3 Y (2 at 3.24 and 1 at 3.30 Å) [2 more Y at 3.82 Å]", "Si": "1 Si at 2.40 Å, 2 Au at 2.42 Å and 6 Y (4 at 3.09 and 2 at 3.20 Å)"}, "lowest_mixture_of_other_formulas": [{"formula": "Y3Au4Si4", "space_group": "Immm", "share_of_atoms": 0.5, "formation_energy_eV_per_atom": -0.793, "structure_is_from": "OQMD"}, {"formula": "YAuSn", "space_group": "F-43m", "share_of_atoms": 0.409, "formation_energy_eV_per_atom": -0.963, "structure_is_by_analogy": true}, {"formula": "AuSn", "space_group": "P6_3/mmc", "share_of_atoms": 0.091, "formation_energy_eV_per_atom": -0.13, "structure_is_from": "the Materials Project"}], "energy_above_that_mixture_meV_per_atom": 39}, "structure": {"cell": {"a": 4.413, "b": 7.042, "c": 14.958}, "sites": [["Y", "2a", 0, 0, 0], ["Y", "4j", 0.5, 0, 0.3792], ["Au", "8l", 0, 0.3004, 0.3501], ["Sn", "4i", 0, 0, 0.2204], ["Si", "4h", 0, 0.1705, 0.5]], "relaxed_in": "r²SCAN", "before_relaxation": {"source": "a calculated one from the Open Quantum Materials Database", "space_group": "Immm", "cell": {"a": 4.454, "b": 7.063, "c": 15.024}, "sites": [["Y", "2a", 0, 0, 0], ["Y", "4j", 0.5, 0, 0.3803], ["Au", "8l", 0, 0.2988, 0.3489], ["Sn", "4i", 0, 0, 0.2195], ["Si", "4h", 0, 0.171, 0.5]]}}, "notes_on_the_results": {"notes": ["The YAuSn in the mixture lies 51 meV per atom below a measured form, which is in space group P6_3mc (COD 1510305).", "No lower state came from starting with parallel or opposed spins."]}, "run_times": {"relaxation_and_ground_state": ["The learned potential PET-MAD, first guess at the structure, which DFT may not use (11 atoms): 17 s on 4 vCPUs (AMD EPYC).", "Our DFT code, r²SCAN single point, 9 runs (11 atoms): from 9 s (240 k-points, light settings) to 22 s (135 k-points, spin-polarised, light settings) on 4 vCPUs (AMD EPYC), summing to 2.4 min.", "Our DFT code, r²SCAN single point, 5 runs: from 7 s (11 atoms, 432 k-points) to 28 s (22 atoms, 120 k-points, spin-polarised, light settings) on 16 vCPUs (AMD EPYC), summing to 1.8 min.", "Our DFT code, r²SCAN relaxation, 2 runs (11 atoms, 5 steps): 11 s (200 k-points) and 15 s (432 k-points) on 16 vCPUs (AMD EPYC).", "Our DFT code, r²SCAN single point with band energies (11 atoms, 192 k-points, bands at 171 k-points): 16 s on 16 vCPUs (AMD EPYC).", "Our DFT code, r²SCAN single point with density of states (11 atoms, 80 k-points, 640-point k-mesh for the density of states): 10 s on 16 vCPUs (AMD EPYC).", "Our DFT code, r²SCAN+SOC single point with density of states (11 atoms, 80 k-points, 640-point k-mesh for the density of states): 40 s on 16 vCPUs (AMD EPYC).", "Together these used 65 vCPU-minutes."]}}